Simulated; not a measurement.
{"formula": "W3Ru3Pt2", "space_group": "Pmmm", "property": "Mössbauer parameters", "of": {"nucleus": "99Ru"}, "method": {"name": "r²SCAN", "program": "dft", "known_error": "In our tests its isomer shifts missed 11 measured ones by 0.06 mm/s on average, of a range of 1.9."}, "notes": ["The parameters are for atoms at rest. Velocities are for the γ ray of 89.4 keV. The coupling is eQVzz, for the excited level's tabulated quadrupole moment Q of +231 mb (Stone, IAEA, INDC(NDS)-0833, 2021). A site's number counts its element's sites in the structure's order.", "The isomer shift is against Ru metal, from the density at the nucleus by a straight line that is fitted to the measured shifts of 11 sites. Four of those are complex ions, which we calculated in salts of our own choice. We haven't compared this nucleus's calculated couplings with measured ones.", "Spin–orbit coupling is left out, which can move the gradients at and beside W and Pt. In our tests it moved some heavy elements' by next to nothing, and Bi's in Bi₂Se₃ by over half."], "structure": {"cell": {"a": 3.902, "b": 3.913, "c": 7.683}, "sites": [["W", "1a", 0, 0, 0], ["W", "2s", 0.5, 0, 0.2553], ["Ru", "1c", 0, 0, 0.5], ["Ru", "1f", 0.5, 0.5, 0], ["Ru", "1h", 0.5, 0.5, 0.5], ["Pt", "2r", 0, 0.5, 0.2526]], "relaxed_in": "r²SCAN", "starting_structure": "a calculated one from the Alexandria database"}, "values": {"sites": {"Ru1": {"isomer_shift_mm_per_s": -0.12, "quadrupole_coupling_mm_per_s": 0.13, "Vzz_1e21_V_per_m2": 1.7, "asymmetry": 0.47, "Vzz_axis": "along c"}, "Ru2": {"isomer_shift_mm_per_s": -0.11, "quadrupole_coupling_mm_per_s": -0.26, "Vzz_1e21_V_per_m2": -3.36, "asymmetry": 0.21, "Vzz_axis": "along b"}, "Ru3": {"isomer_shift_mm_per_s": -0.1, "quadrupole_coupling_mm_per_s": 0.2, "Vzz_1e21_V_per_m2": 2.54, "asymmetry": 0.13, "Vzz_axis": "along c"}}, "mean_isomer_shift_mm_per_s": -0.11}, "ground_state": {"method": "r²SCAN", "program": "dft", "energy_above_hull_meV_per_atom": 71, "magnetic_order": "none"}, "notes_on_the_results": {"notes": ["At Ru1, a coarser mesh of k-points changes the quadrupole coupling by 0.01 mm/s.", "By Löwdin's projections, Ru1's d orbitals hold 7.28 electrons, and dxy + dx²−y² − (dxz + dyz)/2 − dz² is −0.03, with z along the axis of Vzz; Ru2's d orbitals hold 7.30 electrons, and dxy + dx²−y² − (dxz + dyz)/2 − dz² is 0.00, with z along the axis of Vzz; Ru3's d orbitals hold 7.29 electrons, and dxy + dx²−y² − (dxz + dyz)/2 − dz² is 0.00, with z along the axis of Vzz. These counts move charge from anions to cations, so they compare only between sites with like neighbours, and to about 0.03 electron. A positive imbalance makes Vzz more positive, but uneven p orbitals, which aren't counted, often outweigh it."]}, "run_times": {"this_property": ["r²SCAN single point with electric field gradients, 2 runs (8 atoms): 16 s (1,568 k-points) and 27 s (3,360 k-points) on 16 vCPUs (AMD EPYC).", "r²SCAN single point (8 atoms, 800 k-points): 40 s on 4 vCPUs (AMD EPYC).", "Together these used 14 vCPU-minutes."]}}